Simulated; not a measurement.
{"formula": "Ti2ZnN", "space_group": "R-3m", "property": "Bader charges", "method": {"name": "r²SCAN, with Bader's analysis of the density", "program": "our DFT code", "known_error": "In our tests on over 100 crystals, our DFT code's and VASP's mean charges of an element differed by 0.01 e in the median, and by about 0.3 e at most, in perchlorates, where our DFT code's match a calculation with all the electrons."}, "notes": ["A Bader charge is not an oxidation state: in a salt it's usually smaller, and in an alloy it also counts how the atoms share the space.", "Our own script averages the atoms' charges, and gives any maximum of the density on a bond between two like atoms of a non-metal or metalloid to those atoms.", "Electrons between the atoms, as in an electride, count as an atom's unless the density has a maximum there."], "structure": {"cell": {"a": 2.995, "c": 19.947}, "sites": [["Ti", "6c", 0, 0, 0.2237], ["Zn", "3a", 0, 0, 0], ["N", "3b", 0, 0, 0.5]], "relaxed_in": "r²SCAN", "starting_structure": "a calculated one from the Alexandria database"}, "values": {"mean_charges_e": {"Ti": 1.44, "Zn": -0.97, "N": -1.91}, "mean_basin_volumes_Å3": {"Ti": 10.0, "Zn": 20.4, "N": 11.2}}, "ground_state": {"method": "r²SCAN", "program": "our DFT code", "energy_above_hull_meV_per_atom": 41, "magnetic_order": "none"}, "notes_on_the_results": {"notes": ["The remaining notes are on the crystal's structure and ground state.", "The crystal lies 41 meV per atom above another structure of this formula, one from the Materials Project in space group Cmcm."]}, "run_times": {"this_property": ["Our DFT code, r²SCAN single point with Bader charges (4 atoms, 5,324 k-points): 20 s on 4 vCPUs (AMD EPYC)."]}}